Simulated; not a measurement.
{"formula": "Li2PbUBr8", "space_group": "P-1", "property": "relaxed structure and formation energy", "method": {"name": "r²SCAN+U (U = 1 eV on uranium)", "program": "dft", "known_error": "On oxides and halides of Ce and uranium in our tests, it missed measured formation enthalpies by 0.04 eV per atom on average."}, "notes": ["A learned potential took the relaxation's first steps, and DFT finished it. No distortion of lower symmetry was looked for, except any that an order of spins or orbitals brings, so the crystal may be unstable against one.", "The values with spin–orbit coupling rest on a further run, with no atom moved and the spins started along c. All the others leave it out. Without spin–orbit coupling, the formation energy of a compound of Pb or Bi is probably too low.", "The hull is built from a list of measured and predicted phases of these elements, in the same method. Most of those were relaxed by a learned potential and then loosely by DFT, which in a few left the potential's cell as it was.", "The energies of the metals with a U, and of O₂, F₂ and Cl₂, each have a shift that is fitted to measured formation enthalpies.", "A label such as Br1 counts that element's sites, in the structure's order.", "Our list of phases has no other structure of this formula, so none was compared.", "The moments on uranium are the spins alone, without the orbital moment, which opposes the spin and is usually as large or larger. The real moments on uranium, and their order, may be quite different, or they may vanish.", "Uranium has no stable isotope, so this crystal is radioactive.", "The formation energy isn't corrected for spin–orbit coupling.", "In our tests on UO₂, CeO₂ and CeF₃, the gap in r²SCAN+U was about 1 to 3 eV too narrow (against the measured gaps in Chen and Kaltsoyannis, J. Phys. Chem. C 126, 11426, 2022; Lukens et al., Chemical Science, 2023; and Itoh et al., Journal of Luminescence, 2009).", "r²SCAN+U can choose the wrong magnetic order, or give one to a crystal that really has none."], "caution": "Some of these results are doubtful; see the notes after them.", "values": {"formation_energy_eV_per_atom": -1.502, "energy_above_hull_meV_per_atom": 27, "band_gap_eV": 1.59, "gap_is_direct": false, "least_direct_gap_eV": 1.63, "density_g_per_cm3": 4.54, "volume_Å3_per_atom": 33.47, "magnetic_order": "ferromagnetic", "kind_of_order_is_decided_in_this_method": false, "net_moment_μB_per_formula_unit": 2.0, "band_gap_with_spin_orbit_eV": 1.54, "dimensions_of_bonding": 3, "is_polar": false, "nearest_neighbours_Å": {"Li–Br": 2.5, "U–Br": 2.75, "Pb–Br": 2.99}, "neighbours": {"Li": "4 Br at 2.50 to 2.64 Å [LiBr₄ tetrahedron, angles 99 to 127°]", "Pb": "6 Br (2 at 2.99, 2 at 3.06 and 2 at 3.09 Å) [PbBr₆ octahedron, angles 79 to 101°]", "U": "6 Br (2 at 2.75, 2 at 2.78 and 2 at 2.88 Å) [UBr₆ octahedron]", "Br1": "1 Li at 2.64 Å, 1 U at 2.88 Å and 1 Pb at 3.09 Å", "Br2": "1 U at 2.78 Å and 1 Pb at 3.06 Å", "Br3": "1 Li at 2.56 Å and 1 U at 2.75 Å", "Br4": "2 Li at 2.50 and 2.52 Å (81° apart) and 1 Pb at 2.99 Å"}, "shortest_distances_of_other_pairs_Å": {"Li–Li": 3.25}, "lowest_mixture_of_other_formulas": [{"formula": "Li2UBr6", "space_group": "P-31c", "share_of_atoms": 0.75, "formation_energy_eV_per_atom": -1.682, "structure_is_from": "the Materials Project"}, {"formula": "PbBr2", "space_group": "C2/c", "share_of_atoms": 0.25, "formation_energy_eV_per_atom": -1.07, "structure_is_from": "our own calculations"}], "energy_above_that_mixture_meV_per_atom": 27}, "structure": {"cell": {"a": 6.908, "b": 7.071, "c": 8.829, "alpha": 72.39, "beta": 90.02, "gamma": 78.34}, "sites": [["Li", "2i", 0.4553, 0.354, 0.1717], ["Pb", "1a", 0, 0, 0], ["U", "1b", 0, 0, 0.5], ["Br", "2i", 0.1059, 0.255, 0.2047], ["Br", "2i", 0.1199, 0.2301, 0.6734], ["Br", "2i", 0.3719, 0.7528, 0.5498], ["Br", "2i", 0.4053, 0.7342, 0.0651]], "relaxed_in": "r²SCAN+U (U = 1 eV on uranium)", "before_relaxation": {"source": "a calculated one from the Alexandria database", "space_group": "P-1", "cell": {"a": 7.036, "b": 7.291, "c": 8.88, "alpha": 72.59, "beta": 89.91, "gamma": 78.19}, "sites": [["Li", "2i", 0.4578, 0.3533, 0.1713], ["Pb", "1a", 0, 0, 0], ["U", "1b", 0, 0, 0.5], ["Br", "2i", 0.1188, 0.2383, 0.2108], ["Br", "2i", 0.1205, 0.2212, 0.6735], ["Br", "2i", 0.3612, 0.751, 0.5551], ["Br", "2i", 0.3944, 0.7267, 0.0645]]}}, "notes_on_the_results": {"notes": ["The lowest orders that were compared lie within 1 meV per magnetic atom of each other, so in this method the crystal would order only below about 10 K, if at all, unless other pairs of spins couple more strongly.", "Through its 4 Br, Li shares an edge with 1 Li, and corners with 3 Pb and 2 U. Through its 6 Br, Pb shares edges with 2 U, and corners with 6 Li. Through its 6 Br, U shares edges with 2 Pb, and corners with 4 Li.", "The formation energy is relative to bcc Li, fcc Pb, uranium's fitted energy and solid Br₂.", "The PbBr₂ in the mixture lies 8 meV per atom below a measured form, which is in space group Pnma (COD 9009196).", "The magnetic order is undecided, since the lowest states are too close to rank with confidence.", "The gap depends on the order: in r²SCAN+U and on the same k-points, another state, with opposed spins and no net moment, has a gap that is 0.08 eV wider.", "Occupations of the f shells' natural orbitals, out of 1 for each spin, with U = 1 eV on uranium: U, majority 1.00 × 2, 0.16, 0.15, 0.08, 0.06, 0.00 and minority 0.10, 0.09, 0.08, 0.04, 0.02 × 2, 0.00. These 5f orbitals are found without spin–orbit coupling, which would mix them, so the real states are combinations of them.", "The electrons with a U may settle in several states, and this is the lowest that a search found in this cell.", "The band gap is indirect, from the zone-boundary point k = (0, 0, 0.5) to Γ. Both edges of the gap belong to the majority spin. The least direct gap within one spin lies at the zone-boundary point k = (0, 0, 0.5). Here k is in the reciprocal axes of the conventional cell."]}, "run_times": {"relaxation_and_ground_state": ["The learned potential PET-OMat, first guess at the structure, which DFT may not use (12 atoms): 8 s on 4 vCPUs (AMD EPYC).", "r²SCAN+U single point, 9 runs (12 atoms): from 33 s (18 k-points, spin-polarised, light settings) to 8.8 min (24 k-points, spin-polarised) on 4 vCPUs (Intel Xeon), summing to 16 min.", "r²SCAN+U single point, 10 runs (spin-polarised): from 7 s (12 atoms, 32 k-points, light settings) to 12 min (24 atoms, 60 k-points) on 16 vCPUs, summing to 21 min.", "r²SCAN+U search for the lowest filling of the orbitals, 2 runs (12 atoms, 8 k-points, spin-polarised, light settings): 1.9 to 4.8 min each on 4 vCPUs (Intel Xeon).", "r²SCAN+U relaxation (12 atoms, 24 k-points, spin-polarised, 8 steps): 6.7 min on 16 vCPUs (Intel Xeon).", "r²SCAN+U single point with band energies, 3 runs (12 atoms, spin-polarised): from 31 s (18 k-points, bands at 17 k-points) to 67 s (120 k-points, bands at 104 k-points) on 16 vCPUs (Intel Xeon), summing to 2.7 min.", "r²SCAN+U+SOC single point with band energies (12 atoms, 18 k-points, bands at 17 k-points): 2.8 min on 16 vCPUs (Intel Xeon).", "Together these used 10 vCPU-hours."]}}